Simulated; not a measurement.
{"property": "core-level binding energies and their shifts (XPS)", "surface": "bare Mo(110)", "species": "What this step leaves on the surface.", "step": "Ligand's decomposition on a metal, on bare Mo(110): first Et is adsorbed alone; and in this step it breaks at its C–H bond", "equation": "Et* → CH₂=CH₂* + H*", "notation": "A star marks what is bound to the surface.", "molecules": ["C₂H₆, ethane"], "structure_from": "r²SCAN+rVV10 in our DFT code relaxed it, after a search with a learned potential. In that functional the step's energy is -0.64 eV, where a negative one is downhill. That doesn't show that the step occurs, and the product may have lower forms.", "series": ["Core levels after a step on several surfaces: first Et is adsorbed alone; and in this step it breaks at its C–H bond, changing the surface", "Core levels after a step on bare Mo(110): first L is adsorbed alone; and in this step it breaks at its C–H bond, changing the ligand L"], "slab": "The slab was cut from the bulk crystal, with 4 atomic layers. The lowest 2 are held at the bulk's places. Here its cell has 64 Mo, 2 C and 5 H in all, on 1.12 nm², which makes 0.89 of the added species per nm².", "definition": "A binding energy is the energy that takes one electron out of that atom's core shell, with the other electrons relaxed and the nuclei held, as in the main line of an X-ray photoelectron spectrum (XPS). It counts from the Fermi level. For a shift from a gas, the clean face's work function is added. A shift is this line less the other, so that a positive one is a higher binding energy. Its initial-state part is the change in the depth of the shell's Kohn–Sham level without a hole, and its final-state part is the rest, which is negative where the hole is better screened. Satellites, multiplets and vibrations are left out.", "method": "Plane-wave PAW DFT in VASP 6.6.1, in r²SCAN, RPBE and PBEsol, all on that one structure, with a cutoff of 450 eV, real-space projectors, Gaussian smearing of 0.15 eV, a Γ-centred 3×3 mesh, and the Coulomb kernel cut off across the vacuum. The PAW files are Mo_sv, C and H. Each energy is the difference of two self-consistent total energies, with and without the hole (ΔSCF). The hole is spherical and has no spin, and the rest of the core is frozen. The runs have no spin. The electron goes to the Fermi level. Our own classical correction, for a charge and its mirror image with the calculated dipole, takes out the repulsion of the hole's periodic images. Charges are Bader's, from critic2, and count the hole's own. They're only a rough guide to a shift, since a hole makes its atom's basin swell, and the border between two atoms of one element moves easily. So a species' gain of Bader electrons overstates what the hole draws from the slab, most of all where its atom is bonded to the surface. A bond here is a distance within about 0.4 Å of the sum of two covalent radii.", "scale": "The calculation gives only differences, so each functional is made to match one measured line of each element, which no shift depends on: C 1s at 290.84 eV in CH4 gas (as given by Wang and Chong, 2025); Mo 3d5/2 at 227.9 eV from the Fermi level in molybdenum (as given by the X-Ray Data Booklet).", "known_errors": "Our lab check was on faces of metals, clean and with atoms or small molecules. r²SCAN missed 19 measured shifts of the substrate's own top atoms by 0.07 eV on average, or 20% of their mean size (RPBE by 0.06 eV and PBEsol by 0.06 eV), and by 0.1 at most, and had the right sign in 15 of the 15 of 0.2 eV or more. It missed 34 binding energies by 0.20 eV on average, or 0.05% (RPBE by 0.26 eV and PBEsol by 0.27 eV), and by 0.7 at most. In a change of those from one species or surface to another it missed by 0.29 eV, or 23% of the changes' mean size. That met our own marks. On the molecules by which we chose the PAW files, r²SCAN's shifts differed on average from those of all-electron PySCF, whose whole core relaxes, by 0.05 eV for C (1%; 10 molecules; 0.03 eV in the final-state part alone) and 0.17 eV for Mo (3%; 4 molecules; 0.04 eV in the final-state part alone). In tests on Al, Cu or Ru, a line moved by 0.02 eV on average and 0.07 at most with the holes twice as far apart, at the same coverage (6 holes, in PBEsol); by 0.01 eV on average and 0.02 at most with a finer k-mesh (6 holes, in PBEsol); by 0.04 eV on average and 0.14 at most with a cutoff of 600 eV and exact projectors (6 holes, in r²SCAN). At the top of a tall species the holes' distance moved one by 0.11 eV. No thicker slab of a metal was tested. No shift of a surface species from a free molecule was checked against measurements, and such a one also has the error of the face's vacuum level. The lines are for this coverage, and include the field of the species in the other cells. In three PBEsol tests outside metals, a quarter of the coverage moved a line by 0.14 to 0.37 eV, or 14 to 27% of the species' change to the vacuum level. A line also depends on its structure: bonds 0.02 Å shorter moved one molecule's Hf 4f by 0.22 eV.", "substrate": {"about": "Its own lines are of a hole in a supercell of 64 atoms of the bulk crystal, at the slab's calculated lattice. The scales' crystals have lattices of their own, so even a pure metal's line can differ a little from the one that sets its scale.", "binding_energy_eV": {"Mo 3d5/2": {"r²SCAN": 227.9, "RPBE": 227.9, "PBEsol": 227.9}}, "clean_face's_work_function_eV": {"r²SCAN": 4.63, "RPBE": 4.45, "PBEsol": 4.74}, "work_function_with_the_species_in_r²SCAN_eV": 4.25}, "lines": [{"line": "C 1s", "atom": "C1", "which_is": "C in C2H4, bonded to 2 H and C, and to 3 Mo of the surface", "atoms_like_it_with_itself": 1, "bond_lengths_ang": {"H": [1.1, 1.14], "C": [1.5], "surface Mo": [2.38, 2.39, 2.49]}, "height_over_the_clean_face's_outermost_heavy_atom_ang": 1.8, "binding_energy_eV": {"r²SCAN": 284.33, "RPBE": 284.4, "PBEsol": 284.5}, "shifts": [{"from": "free C2H6's C bonded to 3 H and C", "eV": {"r²SCAN": -1.76, "RPBE": -1.86, "PBEsol": -1.52}, "initial-state_part_in_r²SCAN_eV": 2.18, "final-state_part_in_r²SCAN_eV": -3.94}], "in_r²SCAN": {"bader_charge_without_and_with_the_hole_e": [-0.52, -1.23], "species'_gain_of_bader_electrons_with_the_hole": 0.7, "correction_for_the_hole's_images_already_included_eV": 0.0}}, {"line": "C 1s", "atom": "C2", "which_is": "C in C2H4, bonded to 2 H and C, and to 2 Mo of the surface", "atoms_like_it_with_itself": 1, "bond_lengths_ang": {"H": [1.09, 1.13], "C": [1.5], "surface Mo": [2.18, 2.47]}, "height_over_the_clean_face's_outermost_heavy_atom_ang": 2.0, "binding_energy_eV": {"r²SCAN": 283.97, "RPBE": 284.03, "PBEsol": 284.12}, "shifts": [{"from": "free C2H6's C bonded to 3 H and C", "eV": {"r²SCAN": -2.12, "RPBE": -2.23, "PBEsol": -1.89}, "initial-state_part_in_r²SCAN_eV": 1.74, "final-state_part_in_r²SCAN_eV": -3.86}], "in_r²SCAN": {"bader_charge_without_and_with_the_hole_e": [-0.38, -1.21], "species'_gain_of_bader_electrons_with_the_hole": 0.71, "correction_for_the_hole's_images_already_included_eV": -0.01}}, {"line": "Mo 3d5/2", "atom": "Mo3", "which_is": "surface Mo bonded to H and 10 Mo, and to 2 C of the species", "atoms_like_it_with_itself": 1, "bond_lengths_ang": {"H": [2.03], "Mo": "2.69 to 3.19", "species C": [2.18, 2.39]}, "height_over_the_clean_face's_outermost_heavy_atom_ang": 0.1, "binding_energy_eV": {"r²SCAN": 227.88, "RPBE": 227.86, "PBEsol": 227.86}, "shifts": [{"from": "the substrate's own line", "eV": {"r²SCAN": -0.01, "RPBE": -0.03, "PBEsol": -0.04}, "initial-state_part_in_r²SCAN_eV": 0.09, "final-state_part_in_r²SCAN_eV": -0.1}], "in_r²SCAN": {"bader_charge_without_and_with_the_hole_e": [0.46, -0.01], "correction_for_the_hole's_images_already_included_eV": 0.0}}, {"line": "Mo 3d5/2", "atom": "Mo4", "which_is": "surface Mo bonded to H and 10 Mo", "atoms_like_it_with_itself": 2, "bond_lengths_ang": {"H": [1.93], "Mo": "2.65 to 3.15"}, "height_over_the_clean_face's_outermost_heavy_atom_ang": 0.0, "binding_energy_eV": {"r²SCAN": 227.73, "RPBE": 227.71, "PBEsol": 227.71}, "shifts": [{"from": "the substrate's own line", "eV": {"r²SCAN": -0.17, "RPBE": -0.18, "PBEsol": -0.19}, "initial-state_part_in_r²SCAN_eV": -0.07, "final-state_part_in_r²SCAN_eV": -0.1}], "in_r²SCAN": {"bader_charge_without_and_with_the_hole_e": [0.11, -0.33], "range_of_the_like_atoms'_initial-state_shifts_from_this_one_eV": [0.0, 0.08], "correction_for_the_hole's_images_already_included_eV": 0.0}}, {"line": "Mo 3d5/2", "atom": "Mo5", "which_is": "surface Mo bonded to H and 10 Mo, and to C of the species", "atoms_like_it_with_itself": 1, "bond_lengths_ang": {"H": [2.04], "Mo": "2.65 to 3.15", "species C": [2.38]}, "height_over_the_clean_face's_outermost_heavy_atom_ang": 0.0, "binding_energy_eV": {"r²SCAN": 227.73, "RPBE": 227.72, "PBEsol": 227.72}, "shifts": [{"from": "the substrate's own line", "eV": {"r²SCAN": -0.17, "RPBE": -0.18, "PBEsol": -0.18}, "initial-state_part_in_r²SCAN_eV": -0.04, "final-state_part_in_r²SCAN_eV": -0.13}], "in_r²SCAN": {"bader_charge_without_and_with_the_hole_e": [0.13, -0.31], "correction_for_the_hole's_images_already_included_eV": 0.0}}, {"line": "Mo 3d5/2", "atom": "Mo6", "which_is": "surface Mo bonded to 10 Mo, and to C of the species", "atoms_like_it_with_itself": 2, "bond_lengths_ang": {"Mo": "2.67 to 3.16", "species C": [2.49]}, "height_over_the_clean_face's_outermost_heavy_atom_ang": 0.0, "binding_energy_eV": {"r²SCAN": 227.79, "RPBE": 227.77, "PBEsol": 227.78}, "shifts": [{"from": "the substrate's own line", "eV": {"r²SCAN": -0.11, "RPBE": -0.13, "PBEsol": -0.12}, "initial-state_part_in_r²SCAN_eV": 0.01, "final-state_part_in_r²SCAN_eV": -0.12}], "in_r²SCAN": {"bader_charge_without_and_with_the_hole_e": [0.14, -0.3], "correction_for_the_hole's_images_already_included_eV": 0.0}}], "agreement_of_the_functionals": {"shifts_whose_sign_they_agree_on": 5, "shifts_whose_sign_they_disagree_on": 0, "other_shifts_within_0.1_eV_of_zero_in_one_or_more": 1, "their_mean_span": "0.13 eV, or 17% of the shifts' mean size"}, "clean_face's_top_atoms'_binding_energies_in_r²SCAN_eV": ["Mo bonded to 10 Mo, 0.0 Å deep: 227.71", "Mo bonded to 14 Mo, 2.1 Å deep: 228.03"], "structure": {"about": "In Å, with z along the outward normal. The atoms with lines are numbered, and the rest of the species and the slab's nearest atoms follow.", "cell_ang": [[10.891, 0.0, 0.0], [-3.63, 10.268, 0.0], [0.0, 0.0, 20.0]], "atoms": ["C1 0.00 0.00 0.00", "C2 0.58 -1.38 0.16", "Mo3 -0.53 -1.60 -1.70", "Mo4 -3.33 -1.62 -1.79", "Mo5 1.23 0.94 -1.81", "Mo6 -1.51 0.91 -1.75", "H 0.81 0.78 0.18", "H -0.79 0.28 0.70", "H 0.15 -2.02 0.93", "H 1.69 -1.34 0.36", "H -2.03 -2.53 -0.69", "Mo 2.16 -1.73 -1.71", "Mo -2.41 -0.36 -3.92", "Mo 0.32 -0.37 -3.93", "Mo 2.15 2.22 -3.95", "Mo -4.22 -2.92 -3.92", "Mo -0.59 2.20 -3.93", "Mo -2.37 3.46 -1.79", "Mo -4.20 0.92 -1.79", "Mo 3.94 0.91 -1.79", "Mo -6.04 -1.64 -1.78", "Mo 0.30 3.50 -1.80", "Mo -2.37 -4.20 -1.78", "Mo -1.52 -2.94 -3.95", "Mo 0.35 -4.26 -1.82", "Mo 3.04 -0.36 -3.92", "Mo -5.13 -0.36 -3.93", "Mo -3.31 2.20 -3.93", "Mo 1.22 -2.92 -3.91", "Mo 3.06 3.50 -1.81", "Mo -5.13 -4.21 -1.80"]}, "run_times": ["the ground state of a slab in VASP, in PBEsol and then RPBE and then r²SCAN (71 atoms): 2,839 s on 16 vCPUs (AMD EPYC).", "a core hole of a slab in VASP, in PBEsol and then RPBE and then r²SCAN, 6 runs (71 atoms): 2,252 to 3,509 s each on 16 vCPUs (AMD EPYC, Intel Xeon)."]}